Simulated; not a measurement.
{"formula": "Ba2HOBr", "space_group": "Cmme", "property": "refractive index and optical absorption", "method": {"name": "r²SCAN+rVV10 by independent particles, moved to HSE06's gap, without excitons, local fields, phonons or spin–orbit coupling", "program": "dft", "known_error": "In our tests on 54 crystals with direct gaps over 1.2 eV, it missed the refractive index measured below the gap by 3% on average, while Abbe numbers were about a quarter too high, and absorption near the edge was often only half the measured."}, "notes": ["Coordinates of k are in the reciprocal axes of the conventional cell.", "The remaining notes are on the crystal's structure and ground state.", "The gap in r²SCAN+rVV10 is typically 20 to 30% too narrow, by our tests."], "structure": {"cell": {"a": 6.175, "b": 13.718, "c": 6.072}, "sites": [["Ba", "8m", 0, 0.0977, 0.2257], ["O", "4a", 0.25, 0, 0], ["H", "4b", 0.25, 0, 0.5], ["Br", "4g", 0, 0.25, 0.7488]], "relaxed_in": "r²SCAN+rVV10", "starting_structure": "a calculated one, made by putting other elements into a structure from the Materials Project or the Crystallography Open Database and relaxing it with the learned potential PET-OMat"}, "values": {"refractive_index_at_long_wavelengths": 1.87, "electronic_permittivity": 3.49, "refractive_index_at_589_nm": 1.91, "refractive_index_at_589_nm_by_polarisation": {"along a": 1.93, "along b": 1.89, "along c": 1.91}, "birefringence_at_long_wavelengths": 0.035, "birefringence_at_589_nm": 0.04, "abbe_number": 29, "onset_of_direct_absorption_at_1_per_μm_eV": 4.95, "onset_above_band_gap_eV": 0.5, "onset_of_direct_absorption_at_10_per_μm_eV": 5.22, "direct_absorption_at_589_nm_per_μm": 0, "efficiency_of_an_ideal_solar_cell_0.5_μm_thick_by_direct_absorption_percent": 0.0}, "ground_state": {"method": "r²SCAN+rVV10", "program": "dft", "energy_above_hull_meV_per_atom": 0, "magnetic_order": "none"}, "notes_on_the_results": {"notes": ["Every transition is moved up by 0.79 eV, which makes the least direct gap 4.83 eV, as in HSE06. The band gap in HSE06 is 4.45 eV, and without phonons nothing is absorbed between the two.", "The transition across r²SCAN+rVV10's least direct gap, at a point near k = (0, 1, 0.07), is forbidden or nearly so: its Kane energy 2|p|²/m is under 0.01 eV. The first transition at that point whose mean Kane energy is 1 eV or more lies 1.07 eV higher.", "Some polarisation reaches 1 per μm at 4.92 eV, and at 5.07 eV all of them do, a spread of 0.15 eV. By axis, it is first reached at 4.92 eV along a, 5.07 eV along b and 5.06 eV along c.", "Up to 12 eV, the mean ε₂, smoothed by 0.1 eV, has peaks of 3.9 at 6.4 eV, 5.5 at 7.8 eV and 4.6 at 9.5 eV.", "The onsets share the error of HSE06's gap. In our tests on crystals other than halides to which it gave 4 to 6 eV, HSE06 missed 14 measured band gaps by 0.4 eV on average, nearly always too narrow, and 28 edges of absorption by as much, either way."]}, "run_times": {"this_property": ["HSE06 single point with band energies (10 atoms, 3×3×3 k-mesh, bands at 9 k-points): 23 s on 16 vCPUs (Intel Xeon).", "r²SCAN+rVV10 single point with independent-particle optics (10 atoms, 64 k-points, 32-point k-mesh for the optics, 101 bands, k·p interpolation between the k-points): 45 s on 4 vCPUs (Intel Xeon).", "r²SCAN+rVV10 single point with independent-particle optics (10 atoms, 64 k-points, 1 k-point for the optics, 44 empty bands): 22 s on 4 vCPUs (Intel Xeon).", "Together these used 11 vCPU-minutes."]}}